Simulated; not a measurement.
{"formula": "Ag4InF8", "space_group": "R-3m", "property": "magnetic moments under pressure", "method": {"name": "r²SCAN, from cells of slightly less and more volume with the shape and atoms relaxed, at 0 K", "program": "dft", "known_error": "In our tests of r²SCAN on three strongly magnetic metals, the net moment's fall with pressure was within 12% of the measured one in two of them, but three times too small in YFe₂, and in 29 crystals whose d ln m/d ln V was 1 or more, another meta-GGA found no magnetic order in half, and typically differed by a factor of two in the rest."}, "notes": ["The remaining notes are on the crystal's structure and ground state.", "Without a U, r²SCAN can turn an insulating oxide or halide with moments into a metal.", "r²SCAN can give a metal moments that are too large, or that the real one lacks, and can choose the wrong order."], "caution": "Some of these results are doubtful; see the notes after them.", "structure": {"cell": {"a": 6.762, "c": 16.941}, "sites": [["Ag", "3a", 0, 0, 0], ["Ag", "9e", 0.5, 0, 0], ["In", "3b", 0, 0, 0.5], ["F", "6c", 0, 0, 0.2765], ["F", "18h", 0.1447, 0.8553, 0.5737]], "relaxed_in": "r²SCAN", "starting_structure": "a calculated one from the Alexandria database"}, "values": {"log_moment_slope_with_log_volume": 0.02, "hydrostatic_bulk_modulus_GPa": 24.8}, "ground_state": {"method": "r²SCAN", "program": "dft", "energy_above_hull_meV_per_atom": 127, "magnetic_order": "ferromagnetic", "kind_of_order_is_decided_in_this_method": false}, "notes_on_the_results": {"notes": ["With 2% less and more volume (steps of 0.02 in ln V), and the shape and atoms relaxed, in the same magnetic order, the pressure changes by +0.50 and −0.49 GPa, which is a bulk modulus of 24.8 GPa. Each 1% of volume changes a by 0.46% and c by 0.07%.", "The integral of the spin density's size, which is 0.08 μB per atom, changes by −0.04% when squeezed and by +0.04% when stretched, so d ln m/d ln V is 0.02. The net moment doesn't change.", "In this method a strain lowers the structure's energy, so it is mechanically unstable, and these results are for it with its symmetry kept.", "The remaining notes are on the crystal's structure and ground state.", "The magnetic order is undecided, since the lowest states are too close to rank with confidence.", "The ground state's Fermi level lies about 0.2 eV below a gap of about 1.0 eV, with 1 hole between them for every 13 atoms."]}, "run_times": {"this_property": ["r²SCAN relaxation in a fixed cell, 7 runs (13 atoms, 432 k-points, spin-polarised): from 13 s (1 step) to 24 s (5 steps) on 16 vCPUs (AMD EPYC), summing to 1.9 min."]}}